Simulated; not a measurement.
{"formula": "SrGa2GeO6", "space_group": "C2/c", "property": "band gap", "method": {"name": "HSE06, without phonons or spin–orbit coupling, but for the values that name the coupling", "program": "dft", "known_error": "In our tests on crystals other than halides to which it gave 4 to 6 eV, HSE06 missed 14 measured band gaps by 0.4 eV on average, nearly always too narrow, and 28 edges of absorption by as much, either way."}, "notes": ["Coordinates of k are in the reciprocal axes of the conventional cell."], "structure": {"cell": {"a": 11.063, "b": 9.209, "c": 6.373, "beta": 119.35}, "sites": [["Sr", "4e", 0, 0.1897, 0.25], ["Ga", "8f", 0.2007, 0.4432, 0.1574], ["Ge", "4e", 0, 0.8164, 0.25], ["O", "8f", 0.1065, 0.0767, 0.6799], ["O", "8f", 0.1064, 0.2736, 0.0155], ["O", "8f", 0.1655, 0.4298, 0.4138]], "relaxed_in": "r²SCAN", "starting_structure": "a calculated one from the Alexandria database"}, "values": {"band_gap_eV": 4.3, "gap_type": "indirect", "valence_top_at": "zone-boundary point k = (1, 0, 0)", "conduction_bottom_at": "Γ", "least_direct_gap_eV": 4.42, "least_direct_gap_at": "Γ", "band_gap_with_spin_orbit_eV": 4.3}, "ground_state": {"method": "r²SCAN", "program": "dft", "energy_above_hull_meV_per_atom": 84, "band_gap_eV": 3.13, "magnetic_order": "none"}, "notes_on_the_results": {"notes": ["Spin–orbit coupling doesn't change the gap in r²SCAN on this structure, and so is taken not to change HSE06's."]}, "run_times": {"this_property": ["HSE06 single point with band energies (20 atoms, 3×3×3 k-mesh, bands at 5 k-points): 20 s on 16 vCPUs (AMD EPYC).", "r²SCAN+SOC single point with band energies (20 atoms, 32 k-points, with a search for the band edges over many further k-points): 18 s on 16 vCPUs (AMD EPYC).", "Together these used 10 vCPU-minutes.", "Of these, the runs added for a study of the band edges with spin–orbit coupling (methods run: r²SCAN+SOC) used 4.8 vCPU-minutes.", "A calculation may also rest on runs that weren't added for it."]}}